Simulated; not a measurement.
{"material": "amorphous SiO₂/largely crystalline HfO₂ with an oxide layer of 75% Y and 25% Mg", "family": "dipole layers between amorphous silica and largely crystalline hafnia", "design": {"dopant": "Mg", "codopant": "Y", "share": 75}, "added_cations_1e14_per_cm2": {"Mg": 1.81, "Y": 5.44}, "method": "Learned potentials made this structure. NEP89 quenched the two films, and PET-MAD relaxed them, and then, with every mass set to 25 u, melted the middle of the stack at 5000 K, held it at 3200 K for 4.5 ps, cooled it to 1400 K in 9 ps and then to 100 K, and relaxed it. r²SCAN at 500 eV (PAW, Γ point, dipole correction) then relaxed it for up to 12 steps, towards 0.12 eV/Å. Atoms tagged 0 stayed where the potentials put them, and those tagged 2 moved as one body. The undoped stacks' and crystalline oxides' values were calculated beforehand in the DFT code, with the same PAW files. A threshold shift is the vacuum step of a blank, which is the same stack with a layer of HfO₂, less this stack's.", "check_against_measurements": "This method missed its check: for six elements, differences between mean shifts were 0.32 V off, where 0.25 was allowed and predicting no change gives 0.44. That supports a large change's direction, and not its size. The other quantities are unchecked. Measured with Y alone, in other stacks: −0.14 V for 0.1 nm of its oxide, and −0.22 V for 0.7 nm (Zheng et al., IEEE Transactions on Electron Devices, 2022).", "limits": "There is no silicon channel, gate metal or fixed charge, and the layer was put at the interface by hand. The potentials have no explicit long-range electrostatics. PET-MAD's energies favour large dipoles more than r²SCAN's do, so it probably exaggerates differences between layers. The slab's free faces can set its gap. The melt's height is fixed by an assumed volume for each oxide, which the added thickness mostly repeats.", "note": "This is one small glass. Its step scatters from glass to glass by 0.6 to 1.2 V, depending on the layer, so only the mean of many is a prediction. A state's shares are as the DFT code divides it among the atoms, and another division would give other shares.", "zero_of_the_shifts": "The blank only adds HfO₂ to HfO₂, which should shift nothing, yet its vacuum step lies 0.26 ± 0.05 V from that of the stack with no layer, for an unknown cause. So the zero of these shifts is unsure by about that much, and those from the blank were mostly more negative than the measured ones.", "threshold_shift_of_all_cells_V": {"mean": -0.417, "standard_error": 0.074, "cells": 127, "mean_from_the_stack_with_no_layer": -0.151}, "r2SCAN": {"vacuum_step_hafnia_less_silica_eV": -1.603, "slab_gap_eV": 4.022, "highest_filled_state_shares": {"O": 0.96, "Si": 0.0, "Hf": 0.04, "Mg": 0.0, "Y": 0.0}, "lowest_empty_state_shares": {"O": 0.47, "Si": 0.01, "Hf": 0.43, "Mg": 0.01, "Y": 0.08}, "threshold_shift_V": 0.432, "largest_force_left_eV_per_angstrom": 0.085, "dopants": {"Mg": {"effective_coordination_number": 4.09, "oxygen_bond_angstrom": 1.992, "share_of_its_oxygens_on_Si": 0.62, "share_of_its_oxygens_on_Hf": 0.38}, "Y": {"effective_coordination_number": 5.22, "oxygen_bond_angstrom": 2.254, "share_of_its_oxygens_on_Si": 0.62, "share_of_its_oxygens_on_Hf": 0.42}}, "Si_O_Si_bridges": 39, "oxygens_on_one_Si": 18, "O_O_bonds": 0}, "structure_from_the_learned_potentials": {"cell_angstrom": [10.5, 10.5, 29.0], "elements": "O O O O O Si Si O O O O O O O Si O O Si O O O Si Si Si Si O O Si O O O Si O Si O O O O O O O Si O O O Si O Si O O Si Si O O Si O Si O O Si Si O O O Si O Si O O Si O Si Hf Hf Hf Hf Hf O O O O Hf O O Hf O Hf Hf Hf O O O O Hf O Hf O O O O O O O O O O O O O O O Hf Hf O Hf O Hf O O O Hf O Hf O O O O Hf O Hf O Hf Hf Hf O O O O O O O O O Hf O Mg Y O Y O Y O Mg Y Y O O O O O O O Y", "tags": "1110111100111110000111101000101100000110110110000100000100101100011000012121212121222121221112221112222122112112122122121111221111112122122122111111111111111111111", "positions_angstrom": [[2.466, 10.29, 10.281], [2.299, 7.818, 10.828], [2.321, 4.846, 10.073], [6.349, 4.383, 5.871], [9.549, 8.398, 9.948], [2.125, 7.731, 12.461], [2.038, 5.227, 14.428], [6.656, 5.171, 11.789], [3.03, 7.819, 6.223], [0.044, 4.913, 8.602], [1.21, 2.377, 11.248], [8.744, 3.106, 20.006], [3.392, 8.414, 13.211], [6.285, 3.036, 10.149], [6.233, 9.381, 10.905], [4.617, 9.996, 6.392], [5.6, 1.878, 5.877], [1.66, 4.864, 8.658], [2.139, 3.711, 7.626], [2.112, 6.149, 12.999], [8.122, 7.284, 12.22], [6.233, 3.605, 11.687], [2.44, 8.847, 9.54], [7.954, 4.515, 6.135], [6.91, 6.699, 11.269], [3.749, 8.804, 8.572], [10.024, 2.492, 7.557], [2.183, 3.877, 6.005], [4.73, 3.496, 12.291], [4.959, 3.397, 7.951], [3.227, 1.174, 12.379], [9.995, 6.103, 16.002], [3.728, 3.622, 5.575], [8.817, 10.15, 6.271], [9.662, 0.844, 5.54], [1.021, 2.878, 5.409], [1.15, 9.013, 8.57], [6.967, 2.517, 12.627], [6.838, 6.544, 9.626], [2.187, 6.271, 8.063], [0.749, 8.493, 12.967], [3.592, 0.716, 10.874], [5.723, 0.973, 8.35], [10.282, 0.346, 10.044], [4.993, 10.43, 11.066], [6.803, 7.678, 8.422], [1.872, 5.429, 5.596], [10.202, 9.527, 9.054], [5.679, 7.827, 7.253], [6.683, 9.063, 9.352], [5.149, 3.364, 6.323], [10.038, 2.383, 5.929], [9.385, 9.998, 7.773], [8.171, 4.303, 7.751], [5.798, 0.552, 6.768], [3.886, 2.028, 9.956], [9.48, 3.697, 8.499], [8.848, 3.365, 5.389], [4.865, 10.126, 14.687], [4.233, 8.568, 7.058], [10.276, 1.797, 10.828], [9.398, 2.918, 9.971], [7.244, 10.468, 6.388], [8.555, 5.945, 5.619], [9.135, 7.288, 6.338], [1.541, 3.827, 13.774], [5.261, 2.345, 9.11], [8.223, 7.359, 7.697], [0.26, 7.228, 6.516], [1.817, 6.752, 6.551], [8.934, 8.699, 5.537], [3.538, 9.152, 14.671], [0.902, 1.369, 23.175], [5.971, 4.693, 19.549], [3.496, 3.119, 22.09], [6.372, 8.417, 19.748], [8.744, 6.619, 22.066], [4.465, 1.454, 17.468], [2.38, 4.868, 21.794], [4.627, 5.053, 18.151], [7.625, 4.87, 21.782], [9.416, 4.929, 19.301], [4.867, 3.123, 23.563], [7.309, 10.113, 23.6], [6.161, 1.368, 23.186], [6.316, 6.505, 20.088], [3.497, 6.621, 22.087], [4.034, 3.098, 16.393], [8.742, 10.119, 22.066], [2.053, 3.117, 23.611], [8.93, 2.316, 17.564], [9.038, 6.77, 19.972], [6.488, 7.594, 15.514], [6.161, 4.869, 23.183], [10.111, 3.119, 23.542], [0.906, 4.866, 23.177], [4.744, 8.392, 18.437], [7.291, 0.389, 17.423], [8.789, 9.681, 14.155], [4.906, 1.375, 21.604], [4.907, 8.369, 21.603], [7.31, 6.619, 23.598], [2.052, 6.619, 23.603], [8.846, 10.062, 19.816], [7.626, 8.368, 21.779], [10.153, 1.372, 21.585], [6.236, 2.614, 19.406], [0.758, 4.557, 19.088], [10.154, 8.373, 21.587], [9.835, 6.428, 17.58], [7.356, 10.134, 11.808], [6.163, 8.366, 23.182], [2.869, 8.4, 19.371], [7.309, 3.12, 23.6], [0.905, 8.37, 23.174], [7.507, 8.318, 18.17], [3.494, 10.122, 22.086], [4.865, 10.122, 23.558], [1.093, 8.482, 18.695], [2.051, 10.12, 23.607], [8.904, 0.783, 16.31], [2.49, 3.739, 17.328], [7.846, 1.316, 19.281], [3.382, 10.232, 19.979], [10.112, 6.62, 23.541], [4.866, 6.621, 23.563], [3.616, 3.107, 19.957], [9.553, 8.367, 18.695], [9.826, 9.471, 16.872], [7.747, 3.641, 16.403], [7.566, 4.705, 18.187], [2.664, 4.628, 19.077], [8.743, 3.12, 22.067], [4.626, 1.305, 19.441], [2.378, 1.371, 21.792], [10.154, 4.867, 21.589], [3.483, 2.167, 14.787], [2.381, 8.373, 21.793], [4.904, 4.874, 21.604], [6.184, 0.017, 19.731], [10.11, 10.125, 23.54], [7.625, 1.368, 21.788], [2.106, 9.924, 14.86], [0.13, 9.225, 14.993], [9.62, 7.389, 15.09], [7.889, 7.766, 14.196], [5.863, 9.349, 16.682], [5.794, 7.911, 11.517], [9.366, 9.212, 11.84], [3.786, 8.131, 15.904], [4.959, 6.266, 16.207], [3.511, 5.09, 15.076], [8.17, 1.13, 13.258], [5.079, 1.528, 13.503], [2.677, 3.858, 11.763], [7.793, 1.938, 15.108], [0.021, 0.827, 15.085], [9.794, 1.228, 12.296], [5.852, 4.015, 15.945], [3.117, 6.512, 19.934], [1.042, 5.824, 15.548], [9.02, 4.866, 15.594], [1.5, 1.619, 13.763]]}, "structure_after_r2SCAN": {"cell_angstrom": [10.5, 10.5, 29.0], "elements": "O O O O O Si Si O O O O O O O Si O O Si O O O Si Si Si Si O O Si O O O Si O Si O O O O O O O Si O O O Si O Si O O Si Si O O Si O Si O O Si Si O O O Si O Si O O Si O Si Hf Hf Hf Hf Hf O O O O Hf O O Hf O Hf Hf Hf O O O O Hf O Hf O O O O O O O O O O O O O O O Hf Hf O Hf O Hf O O O Hf O Hf O O O O Hf O Hf O Hf Hf Hf O O O O O O O O O Hf O Mg Y O Y O Y O Mg Y Y O O O O O O O Y", "tags": "1110111100111110000111101000101100000110110110000100000100101100011000012121212121222121221112221112222122112112122122121111221111112122122122111111111111111111111", "positions_angstrom": [[2.459, 10.238, 10.374], [2.22, 7.743, 10.764], [2.296, 4.812, 10.082], [6.349, 4.383, 5.871], [9.567, 8.354, 9.907], [2.037, 7.687, 12.39], [1.8, 5.132, 14.316], [6.631, 5.182, 11.771], [3.03, 7.819, 6.223], [0.044, 4.913, 8.602], [1.196, 2.226, 11.224], [8.387, 2.876, 19.795], [3.312, 8.438, 13.057], [6.21, 3.051, 10.154], [6.205, 9.358, 10.856], [4.617, 9.996, 6.392], [5.6, 1.878, 5.877], [1.66, 4.864, 8.658], [2.139, 3.711, 7.626], [2.006, 6.144, 12.989], [8.083, 7.273, 12.155], [6.174, 3.63, 11.681], [2.434, 8.839, 9.543], [7.954, 4.515, 6.135], [6.867, 6.686, 11.223], [3.749, 8.804, 8.572], [10.024, 2.492, 7.557], [2.183, 3.877, 6.005], [4.706, 3.592, 12.374], [4.959, 3.397, 7.951], [3.324, 1.227, 12.413], [9.679, 5.937, 15.81], [3.728, 3.622, 5.575], [8.817, 10.15, 6.271], [9.662, 0.844, 5.54], [1.021, 2.878, 5.409], [1.15, 9.013, 8.57], [6.927, 2.553, 12.593], [6.799, 6.52, 9.59], [2.187, 6.271, 8.063], [0.658, 8.43, 12.924], [3.607, 0.693, 10.923], [5.723, 0.973, 8.35], [10.223, 0.318, 10.05], [4.984, 10.385, 10.93], [6.803, 7.678, 8.422], [1.872, 5.429, 5.596], [10.202, 9.527, 9.054], [5.679, 7.827, 7.253], [6.713, 9.054, 9.327], [5.149, 3.364, 6.323], [10.038, 2.383, 5.929], [9.385, 9.998, 7.773], [8.171, 4.303, 7.751], [5.798, 0.552, 6.768], [3.844, 2.004, 9.956], [9.48, 3.697, 8.499], [8.848, 3.365, 5.389], [4.722, 10.146, 14.631], [4.233, 8.568, 7.058], [10.221, 1.764, 10.821], [9.384, 2.912, 9.969], [7.244, 10.468, 6.388], [8.555, 5.945, 5.619], [9.135, 7.288, 6.338], [1.368, 3.761, 13.582], [5.22, 2.33, 9.109], [8.223, 7.359, 7.697], [0.26, 7.228, 6.516], [1.817, 6.752, 6.551], [8.934, 8.699, 5.537], [3.424, 9.15, 14.523], [0.542, 1.11, 22.978], [5.57, 4.399, 19.337], [3.137, 2.86, 21.894], [6.07, 8.127, 19.565], [8.385, 6.36, 21.87], [4.137, 1.292, 17.329], [2.021, 4.609, 21.598], [4.255, 4.728, 17.89], [7.266, 4.611, 21.586], [9.003, 4.707, 19.074], [4.508, 2.864, 23.367], [6.95, 9.855, 23.404], [5.802, 1.109, 22.99], [5.968, 6.207, 19.864], [3.138, 6.362, 21.891], [3.641, 3.024, 16.412], [8.383, 9.86, 21.869], [1.694, 2.858, 23.415], [8.625, 2.202, 17.298], [8.657, 6.534, 19.782], [6.282, 7.489, 15.368], [5.802, 4.61, 22.987], [9.752, 2.86, 23.345], [0.547, 4.608, 22.98], [4.45, 8.068, 18.231], [7.083, 0.202, 17.261], [8.672, 9.626, 14.126], [4.547, 1.116, 21.408], [4.548, 8.11, 21.407], [6.951, 6.36, 23.401], [1.693, 6.361, 23.407], [8.502, 9.814, 19.656], [7.267, 8.11, 21.583], [9.794, 1.114, 21.389], [5.903, 2.347, 19.28], [0.357, 4.387, 19.006], [9.795, 8.114, 21.39], [9.457, 6.194, 17.399], [7.343, 10.088, 11.744], [5.804, 8.108, 22.985], [2.578, 8.135, 19.155], [6.95, 2.861, 23.403], [0.546, 8.111, 22.978], [7.215, 8.093, 18.0], [3.136, 9.863, 21.89], [4.506, 9.863, 23.362], [0.813, 8.14, 18.458], [1.692, 9.861, 23.411], [8.676, 0.609, 16.086], [1.991, 3.533, 17.237], [7.522, 1.079, 19.073], [3.036, 9.97, 19.775], [9.753, 6.361, 23.345], [4.506, 6.362, 23.367], [3.272, 2.871, 19.768], [9.251, 8.148, 18.528], [9.589, 9.331, 16.785], [7.439, 3.449, 16.146], [7.13, 4.453, 17.925], [2.245, 4.398, 18.961], [8.384, 2.861, 21.87], [4.277, 1.049, 19.27], [2.019, 1.113, 21.595], [9.795, 4.609, 21.392], [3.156, 2.138, 14.787], [2.022, 8.114, 21.597], [4.545, 4.615, 21.408], [5.826, -0.264, 19.456], [9.75, 9.866, 23.344], [7.266, 1.11, 21.592], [1.972, 9.862, 14.758], [0.02, 9.125, 14.948], [9.431, 7.299, 14.974], [7.713, 7.74, 14.101], [5.61, 9.222, 16.57], [5.754, 7.895, 11.472], [9.33, 9.132, 11.788], [3.626, 8.052, 15.71], [4.744, 6.174, 16.056], [3.218, 5.001, 15.088], [7.98, 1.014, 13.048], [5.077, 1.818, 13.83], [2.671, 3.709, 11.7], [7.409, 1.666, 14.926], [-0.101, 0.722, 15.062], [9.71, 1.217, 12.286], [5.524, 3.635, 15.614], [2.818, 6.258, 19.749], [0.728, 5.614, 15.423], [8.657, 4.748, 15.349], [1.359, 1.517, 13.644]]}, "run_times": ["melt and quench of 2 cells with the learned potential PET-MAD, 64 runs (163 atoms): 2,088 to 6,359 s each on 4 vCPUs (AMD EPYC, Intel Xeon).", "r²SCAN relaxation, 127 runs (163 atoms): 118 to 863 s each on 16 vCPUs (AMD EPYC, Intel Xeon).", "HSE06 single point, 4 runs (163 atoms): 732 to 803 s each on 16 vCPUs (AMD EPYC, Intel Xeon)."]}